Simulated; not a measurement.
{"formula": "Sc2GeSe4", "space_group": "Fd-3m", "property": "large polarons", "method": {"name": "r²SCAN+rVV10, by Fröhlich's model and Feynman's solution of it, from the band masses, the Born charges and the vibrations at Γ, with the response to a field in r²SCAN", "program": "dft", "known_error": "In our tests on six simple semiconductors and halides, the electrons' coupling lay within 20% of the value that follows from measurements in five (listed by Devreese, arXiv:cond-mat/0004497) and was half of it in CuCl (whose measured phonon we took from memory), and holes, edges of d or f bands and compounds of Pb, Bi or Po weren't tested."}, "notes": ["Spin–orbit coupling is left out. Where an edge is made of the levels of Se, other than s levels, it can change that carrier's mass severalfold, and the other values change with the mass.", "Masses are in electron masses, at the polar phonons' energy from each band edge, and α is the Fröhlich coupling. The model leaves out short-range forces, which can trap a carrier whatever its α.", "Here k is in the reciprocal vectors of the cell that is given."], "caution": "Some of these results are doubtful; see the notes after them.", "values": {"electron_frohlich_coupling": 0.471, "electron_polaron_binding_meV": 15, "electron_polaron_mass_m_e": 0.68, "hole_frohlich_coupling": 0.402, "hole_polaron_binding_meV": 13, "hole_polaron_mass_m_e": 0.51, "mean_longitudinal_polar_phonon_meV": 33}, "structure": {"origin_choice": 2, "cell": {"a": 11.253}, "sites": [["Sc", "16c", 0, 0, 0], ["Ge", "8b", 0.375, 0.375, 0.375], ["Se", "32e", 0.2402, 0.2402, 0.2402]], "relaxed_in": "r²SCAN+rVV10", "starting_structure": "a calculated one from the Open Quantum Materials Database"}, "ground_state": {"method": "r²SCAN+rVV10", "program": "dft", "energy_above_hull_meV_per_atom": 88, "magnetic_order": "none"}, "notes_on_the_results": {"notes": ["ε∞ is 13.20 and ε₀ is 21.4, and 1/ε∞ − 1/ε₀, as a mean over directions, is 0.0291. The longitudinal polar modes that screen most lie between 28 and 35 meV.", "Electrons, at Γ: the conductivity mass is 0.63, and α uses ⟨√m⟩² = 0.63, over 2 bands. Summed over the polar modes, α is 0.47, and with a mean phonon of 33 meV the length √(ħ/2mω) is 13.6 Å. The polaron is bound by 15.5 meV, and its mass is 0.68. Another valley at a point near k = (0.73, 0.71, 0), 0.08 eV further from the gap, is left out.", "Holes, at W: the conductivity mass is 0.47, and α uses ⟨√m⟩² = 0.46, over 2 bands. Summed over the polar modes, α is 0.40, and with a mean phonon of 33 meV the length √(ħ/2mω) is 16.0 Å. The polaron is bound by 13.2 meV, and its mass is 0.51. By direction and band, the masses run from about 0.24 to 1.3 or more, so one mass stands for them only roughly.", "With so narrow a calculated gap, ε∞ and a light band's mass can be far off, and the polarons' values with them.", "The remaining notes are on the crystal's structure and ground state.", "Another structure of this formula, one built by analogy in space group Pnma, lies 16 meV per atom below the crystal.", "At its size, the gap in r²SCAN+rVV10 is typically 20 to 40% too narrow, by our tests, and can be under half the real one."]}, "run_times": {"this_property": ["r²SCAN+rVV10 finite-difference Γ-point phonons with their ground state (14 atoms, 4×4×4 k-mesh): 46 s on 16 vCPUs (AMD EPYC).", "r²SCAN DFPT permittivity and Born charges with their ground state (14 atoms, 4×4×4 k-mesh, 6×6×6 k-mesh for the density and further k-points of its own for the field's response): 46 s on 16 vCPUs (AMD EPYC).", "r²SCAN+rVV10 single point with band energies, 2 runs (14 atoms, 4×4×4 k-mesh): 9 s (bands at 56 k-points) and 11 s (bands at 49 k-points) on 16 vCPUs (AMD EPYC).", "r²SCAN+rVV10 single point with band energies, 2 runs (14 atoms, 4×4×4 k-mesh, bands at 15 k-points): 14 to 15 s each on 4 vCPUs (AMD EPYC).", "Together these used 32 vCPU-minutes."]}}